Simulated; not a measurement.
{"formula": "Ta5Nb4Au2", "space_group": "P-1", "property": "relaxed structure and formation energy", "method": {"name": "r²SCAN", "program": "our DFT code", "known_error": "On alloys and other crystals with few anions or none in our tests, it missed measured formation enthalpies by 0.05 eV per atom and volumes by 1.5% on average. Its competing phases and elements may have used any of our builds. Put on one zero, their energies agreed within 0.13 meV per atom in nine of ten, but about one magnetic run in fifty ended in another state."}, "notes": ["A learned potential took the relaxation's first steps, and DFT finished it. No distortion of lower symmetry was looked for, except any that an order of spins or orbitals brings, so the crystal may be unstable against one.", "The values with spin–orbit coupling rest on a further run, with no atom moved. All the others leave it out. In our tests on six compounds, our DFT code and VASP differed by 0.01 eV per atom on average in the coupling's effect on the formation energy.", "The hull is built from a list of measured and predicted phases of these elements, in the same method. Most of those were relaxed by a learned potential and then loosely by DFT, which in a few left the potential's cell as it was.", "In our tests the cohesive energies of 22 transition metals missed by 0.4 eV per atom on average, and a compound carries its elements' errors in proportion.", "The states at the Fermi level are averaged over about 0.1 eV.", "A label such as Ta1 counts that element's sites, in the structure's order.", "The formation energy is relative to bcc Ta, bcc Nb and fcc Au.", "Our list of phases has no other structure of this formula, so none was compared."], "structure": {"cell": {"a": 2.817, "b": 7.18, "c": 9.807, "alpha": 91.64, "beta": 95.11, "gamma": 97.63}, "sites": [["Ta", "1a", 0, 0, 0], ["Ta", "2i", 0.2545, 0.4529, 0.3692], ["Ta", "2i", 0.4521, 0.099, 0.2692], ["Nb", "2i", 0.1007, 0.823, 0.459], ["Nb", "2i", 0.1664, 0.6426, 0.9089], ["Au", "2i", 0.3747, 0.2733, 0.814]], "relaxed_in": "r²SCAN", "before_relaxation": {"source": "a calculated one from the Alexandria database", "space_group": "P-1", "cell": {"a": 2.84, "b": 7.215, "c": 9.854, "alpha": 91.68, "beta": 95.26, "gamma": 97.78}, "sites": [["Ta", "1a", 0, 0, 0], ["Ta", "2i", 0.2566, 0.4521, 0.3695], ["Ta", "2i", 0.449, 0.0988, 0.2694], ["Nb", "2i", 0.1005, 0.8229, 0.4587], ["Nb", "2i", 0.1659, 0.6431, 0.9075], ["Au", "2i", 0.3772, 0.273, 0.8146]]}}, "values": {"formation_energy_eV_per_atom": -0.029, "energy_above_hull_meV_per_atom": 75, "cohesive_energy_eV_per_atom": 6.61, "band_gap_eV": 0.0, "states_at_fermi_level_per_eV_per_atom": 0.88, "unenhanced_sommerfeld_coefficient_mJ_per_K2_per_mol_of_atoms": 2.08, "density_g_per_cm3": 14.18, "volume_Å3_per_atom": 17.79, "magnetic_order": "none", "formation_energy_with_spin_orbit_eV_per_atom": -0.045, "band_gap_with_spin_orbit_eV": 0.0, "states_at_fermi_level_with_spin_orbit_per_eV_per_atom": 0.88, "dimensions_of_bonding": 3, "is_polar": false, "nearest_neighbours_Å": {"Ta–Nb": 2.76, "Au–Au": 2.82}, "neighbours": {"Ta1": "4 Nb (2 at 2.80 and 2 at 3.29 Å), 6 Ta (2 at 2.82, 2 at 2.85 and 2 at 3.28 Å) and 4 Au (2 at 2.88 and 2 at 3.29 Å)", "Ta2": "6 Nb (3 at 2.78 to 2.90 and 3 at 3.27 to 3.40 Å), 6 Ta at 2.82 to 3.23 Å and 2 Au at 2.86 and 3.29 Å", "Ta3": "6 Nb at 2.76 to 3.36 Å, 6 Ta (4 at 2.82 to 2.85 and 2 at 3.23 to 3.28 Å) and 2 Au at 2.89 and 3.33 Å", "Nb1": "8 Ta (4 at 2.78 to 2.90 and 4 at 3.27 to 3.37 Å), 4 Nb (1 at 2.79, 2 at 2.82 and 1 at 3.20 Å) and 2 Au at 2.91 and 3.27 Å", "Nb2": "6 Ta at 2.76 to 3.40 Å, 4 Nb (2 at 2.82, 1 at 2.87 and 1 at 3.40 Å) and 4 Au at 2.91 to 3.31 Å", "Au": "2 Au at 2.82 Å, 6 Ta (3 at 2.86 to 2.89 and 3 at 3.29 to 3.33 Å) and 6 Nb at 2.91 to 3.31 Å"}, "lowest_mixture_of_other_formulas": [{"formula": "TaNb12Au3", "space_group": "Pmmm", "share_of_atoms": 0.451, "formation_energy_eV_per_atom": -0.121, "structure_is_by_analogy": true}, {"formula": "Ta8Au", "space_group": "I4/mmm", "share_of_atoms": 0.423, "formation_energy_eV_per_atom": -0.062, "structure_is_from": "Alexandria"}, {"formula": "Ta2NbAu2", "space_group": "I4/mmm", "share_of_atoms": 0.125, "formation_energy_eV_per_atom": -0.18, "structure_is_from": "OQMD"}], "energy_above_that_mixture_meV_per_atom": 75}, "notes_on_the_results": {"notes": ["No lower state came from starting with parallel or opposed spins."]}, "run_times": {"relaxation_and_ground_state": ["The learned potential PET-MAD, first guess at the structure, which DFT may not use (11 atoms): 12 s on 4 vCPUs (Intel Xeon).", "Our DFT code, r²SCAN single point (11 atoms, 56 k-points, spin-polarised): 28 s on 4 vCPUs (Intel Xeon).", "Our DFT code, r²SCAN single point, 21 runs: from 9 s (11 atoms, 192 k-points, light settings) to 40 s (22 atoms, 96 k-points, spin-polarised, light settings) on 16 vCPUs, summing to 7.0 min.", "Our DFT code, r²SCAN relaxation (11 atoms, 208 k-points, 7 steps): 45 s on 16 vCPUs (AMD EPYC).", "Our DFT code, r²SCAN single point with band energies (11 atoms, 252 k-points, bands at 586 k-points): 21 s on 16 vCPUs (AMD EPYC).", "Our DFT code, r²SCAN single point with density of states (11 atoms, 120 k-points, 960-point k-mesh for the density of states): 15 s on 16 vCPUs (AMD EPYC).", "Our DFT code, r²SCAN+SOC single point with density of states (11 atoms, 120 k-points, 960-point k-mesh for the density of states): 64 s on 16 vCPUs (AMD EPYC).", "Together these used 2.6 vCPU-hours."]}}